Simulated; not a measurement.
{"formula": "Na3Pu3SbSe8", "space_group": "R-3m", "property": "magnetic ground state among collinear orders", "method": {"name": "r²SCAN+rVV10", "program": "dft", "known_error": "On compounds of Ce, Yb and the actinides in our tests, it told rightly whether a magnet has a net moment or is an antiferromagnet in 29 of 41, and gave moments to 30 of 43 that have no magnetic order."}, "notes": ["The moments are spins alone, and a site's is that within a sphere whose radius is about 0.4 of its atom's shortest bond.", "A label such as Se1 counts that element's sites, in the structure's order.", "The values with spin–orbit coupling rest on a further run, with no atom moved and the spins started along c. All the others leave it out. A small change in an actinide's spin doesn't show that the coupling matters little.", "The polarisation is averaged over about 0.1 eV.", "A partly filled 5f shell has several states in r²SCAN, and a calculation can end in one that is up to 0.1 eV per atom above the lowest, with another gap and another ranking of the magnetic orders.", "The moments on plutonium are the spins alone, without the orbital moment, which opposes the spin and is usually as large or larger. The real moments on plutonium, and their order, may be quite different, or they may vanish. With five 5f electrons plutonium's real moment is about 1 μB at most, and with six it is zero, so a larger spin here doesn't mean a larger real moment.", "r²SCAN+rVV10 can give a metal moments that are too large, or that the real one lacks, and can choose the wrong order."], "caution": "Some of these results are doubtful; see the notes after them.", "structure": {"cell": {"a": 8.377, "c": 20.269}, "sites": [["Na", "9d", 0.5, 0, 0.5], ["Pu", "9e", 0.5, 0, 0], ["Sb", "3a", 0, 0, 0], ["Se", "6c", 0, 0, 0.2538], ["Se", "18h", 0.1682, 0.8318, 0.5902]], "relaxed_in": "r²SCAN+rVV10", "starting_structure": "a calculated one from the Alexandria database"}, "values": {"magnetic_order": "ferromagnetic", "kind_of_order_is_decided_in_this_method": false, "net_moment_μB_per_formula_unit": 14.0, "magnetisation_T": 0.4, "site_moments_μB": {"Pu": 4.64, "Se1": -0.09, "Se2": -0.09}, "spin_polarisation_at_fermi_level_percent": 100, "whole_band_gap_of_the_insulating_spin_eV": 1.89, "with_spin_orbit": {"sizes_of_spin_moments_μB": {"Pu": 4.43}, "net_spin_moment_μB_per_formula_unit": 13.56}, "without_it_on_the_same_k_points": {"sizes_of_spin_moments_μB": {"Pu": 4.64}, "net_spin_moment_μB_per_formula_unit": 14.0}, "list_of_orders": [{"order": "parallel spins", "energy_meV_per_magnetic_atom": 0}, {"order": "spins opposed in none of the Pu–Pu pairs at 4.19 Å, all at 7.18 Å and none at 7.25 Å", "energy_meV_per_magnetic_atom": 1.8}, {"order": "spins opposed in 2/3 of the Pu–Pu pairs at 4.19 Å, 1/3 at 7.18 Å and 2/3 at 7.25 Å", "energy_meV_per_magnetic_atom": 30}, {"order": "spins opposed in 2/3 of the Pu–Pu pairs at 4.19 Å, 2/3 at 7.18 Å and 2/3 at 7.25 Å", "energy_meV_per_magnetic_atom": 31}]}, "ground_state": {"method": "r²SCAN+rVV10", "program": "dft", "energy_above_hull_meV_per_atom": 22}, "notes_on_the_results": {"notes": ["By their coarse meshes of k-points, the list's energies can be several meV off.", "The magnetic order is undecided, since the lowest states are too close to rank with confidence. One of them has opposed spins and no net moment, and the values are for another.", "This is the lowest state found from eight collinear starts. The list's distances and energies, per Pu, are from rougher runs with fewer k-points, on the structure relaxed from parallel spins. With the full k-points, and relaxed only where that promised a gain, the best other state lies 2.1 meV per Pu higher. The list leaves out further states, from +37 up.", "The ground state's Fermi level lies about 0.1 eV below a gap of about 0.3 eV, with 1 hole between them for every 15 atoms. It is a half-metal, with its gap in the minority spin. r²SCAN puts the filled 5f levels of plutonium too high and the empty ones too low, which can close a gap, and then makes its magnetic order and spin polarisation unreliable."]}}